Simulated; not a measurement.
{"formula": "CsC8", "space_group": "P6/mmm", "property": "electron–phonon coupling and superconductivity", "method": {"name": "Harmonic phonons and their coupling to the electrons by linear response in r²SCAN, without spin–orbit coupling, and then the isotropic Eliashberg equations, with an assumed μ* of 0.13, the conventional value (arXiv:cond-mat/9604124), which we take at the phonons' root mean square energy", "program": "dft", "known_error": "In our tests on 39 superconductors it gave 0.3 to 5.5 times the measured transition temperature, and typically 1.3 times, on 20 its λ was typically 1.5 times the value inferred from experiment, and a few metals that hardly superconduct, or don't, got transitions of up to 12 K."}, "notes": ["The mesh of phonons stands for a supercell 12 Å wide. The electrons' smearing of 0.4 eV, with which the phonons were calculated, can hide a weak charge-density wave. For the sums over the Fermi surface, the phonons and their coupling were interpolated onto a much denser mesh.", "A transition temperature of zero means that none was found down to 0.1 K.", "Our own script gets the gap at 0 K, which is Δ and not 2Δ, from the isotropic transition by Mitrović's fit, the coherence length from that gap, and the penetration depth from λ and the plasma energy, as means over directions for a crystal without defects."], "caution": "Some of these results are doubtful; see the notes after them.", "structure": {"cell": {"a": 4.95, "c": 6.047}, "sites": [["Cs", "1a", 0, 0, 0], ["C", "2d", "1/3", "2/3", 0.5], ["C", "6m", 0.1665, 0.333, 0.5]], "relaxed_in": "r²SCAN", "starting_structure": "a calculated one from the Materials Project"}, "values": {"electron_phonon_coupling_lambda": 0.38, "lambda_by_the_element_that_moves": {"Cs": 0.11, "C": 0.26}, "three_lowest_branches_share_of_lambda_percent": 30, "most_strongly_coupled_share_of_the_zone_that_gives_half_of_lambda_percent": 41, "superconducting_temperature_K": 0.22, "superconducting_temperature_at_other_mu_star_K": {"0.10": 0.72, "0.16": 0}, "superconducting_temperature_anisotropic_K": 0.35, "superconducting_temperature_by_mcmillans_formula_K": 0.55, "superconducting_temperature_by_allen_and_dynes_formula_K": 0.56, "superconducting_gap_meV": 0.034, "london_penetration_depth_nm": 60, "coherence_length_nm": 2800, "sommerfeld_coefficient_with_phonon_enhancement_mJ_per_K2_per_mol_of_formula_units": 6.4, "states_of_both_spins_at_fermi_level_per_eV_per_atom": 0.22, "plasma_energy_eV": 3.9, "root_mean_square_fermi_speed_1e6_m_per_s": 0.62, "coupling_weighted_logarithmic_mean_phonon_energy_meV": 43, "coupling_weighted_root_mean_square_phonon_energy_meV": 120, "lambda_times_mean_square_phonon_energy_meV2": 5100, "phonon_energy_below_which_half_of_lambda_lies_meV": 75, "highest_phonon_energy_meV": 190}, "measured": ["Measured on C8Cs (phase not stated): Sommerfeld coefficient 0.63 mJ/(K²·mol of atoms) (low-temperature specific heat).", "Measured on CsC8 (phase not stated): plasma energy 2 eV (single crystal, along c, approximate, effective Drude value, E parallel to c, polarized optical reflectance)."], "ground_state": {"method": "r²SCAN", "program": "dft", "energy_above_hull_meV_per_atom": 0, "magnetic_order": "none"}, "notes_on_the_results": {"notes": ["The anisotropic transition temperature is from equations that let the gap vary over the Fermi surface, and follow the density of states away from the Fermi level. At a quarter of that temperature, the middle 90% of the states at the Fermi level have gaps of 0.033 to 0.066 meV, a spread of 64% of their mean. With a transition under 1 K, that spread is unsure, and isn't among the values.", "With an eighth of the points on the mesh for the Fermi surface, λ comes out within 1%, and the transition within 0.1 K. The full mesh's density of states is within 3% of the converged one. The phonons' own mesh wasn't refined. At q = (0.5, 0, 0) and q = (0.5, 0, 0.5) in the reciprocal axes of the cell that is given, where a distortion would double the primitive cell, the phonons are merely interpolated, so an instability there could be missed."]}, "run_times": {"this_property": ["r²SCAN single point, 2 runs (9 atoms): 5 s (100 k-points) and 24 s (800 k-points) on 4 vCPUs (Intel Xeon).", "r²SCAN relaxation (9 atoms, 384 k-points, 4 steps): 10 s on 4 vCPUs (Intel Xeon).", "r²SCAN DFPT electron–phonon coupling with its ground state, Boltzmann resistivity and Eliashberg equations (9 atoms, 486 k-points, 18-point q-mesh, 9,216-point fine k- and q-mesh): 8.0 min on 60 vCPUs (Intel Xeon).", "Together these used 8.0 vCPU-hours."]}}